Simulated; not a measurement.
{"formula": "Ac6CrGe2S14", "space_group": "P1", "property": "relaxed structure and formation energy", "method": {"name": "r²SCAN+rVV10", "program": "dft", "known_error": "On compounds with a large volume per atom in our tests, it missed measured formation enthalpies by 0.06 eV per atom and volumes by 1.7% on average."}, "notes": ["A learned potential took the relaxation's first steps, and DFT finished it. No distortion of lower symmetry was looked for, except any that an order of spins or orbitals brings, so the crystal may be unstable against one.", "The values with spin–orbit coupling rest on a further run, with no atom moved and the spins started along c. All the others leave it out.", "The hull is built from a list of measured and predicted phases of these elements, in the same method. Most of those were relaxed by a learned potential and then loosely by DFT, which in a few left the potential's cell as it was.", "In our tests the cohesive energies of 22 transition metals missed by 0.4 eV per atom on average, and a compound carries its elements' errors in proportion.", "A label such as Ac1 counts that element's sites, in the structure's order.", "Actinium has no stable isotope, so this crystal is radioactive.", "Its gap is called direct or indirect in the zone of the magnetic cell, which is twice as large as the crystal's primitive cell and folds its bands.", "Without a U, the gap in r²SCAN+rVV10 of a compound with moments on an open d shell can be several times too narrow.", "r²SCAN+rVV10 can choose the wrong magnetic order, or give one to a crystal that really has none."], "caution": "Some of these results are doubtful; see the notes after them.", "values": {"formation_energy_eV_per_atom": -1.925, "energy_above_hull_meV_per_atom": 7, "cohesive_energy_eV_per_atom": 5.31, "band_gap_eV": 0.91, "gap_is_direct": false, "least_direct_gap_eV": 0.94, "density_g_per_cm3": 5.73, "volume_Å3_per_atom": 25.3, "magnetic_order": "antiferromagnetic", "kind_of_order_is_decided_in_this_method": true, "net_moment_μB_per_formula_unit": 0.0, "formation_energy_with_spin_orbit_eV_per_atom": -1.92, "band_gap_with_spin_orbit_eV": 0.91, "dimensions_of_bonding": 3, "is_polar": true, "nearest_neighbours_Å": {"Ge–S": 2.18, "Cr–S": 2.52, "Ac–S": 2.93}, "neighbours": {"Cr": "6 S (4 at 2.52, 1 at 2.89 and 1 at 2.92 Å) and 6 Ac at 3.61 to 3.77 Å [CrS₆ octahedron, uneven bonds, angles 83 to 96°]", "Ac1, Ac2, Ac3, Ac4 and Ac6": "8 S at 2.93 to 3.30 Å", "Ac5": "8 S at 2.94 to 3.30 Å and 1 Cr at 3.61 Å", "Ge1 and Ge2": "4 S at 2.18 to 2.23 Å [GeS₄ tetrahedron, angles 105 to 113°]", "S1, S2, S9 and S10": "1 Cr at 2.52 Å and 4 Ac at 2.96 to 3.30 Å", "S3 and S8": "1 Cr at 2.89 to 2.92 Å and 4 Ac at 2.93 to 3.18 Å", "S4, S5, S6, S7, S11, S12, S13 and S14": "1 Ge at 2.18 to 2.23 Å and 3 Ac at 3.01 to 3.19 Å"}, "shortest_distances_of_other_pairs_Å": {"Ac–Ge": 3.82}, "lowest_mixture_of_other_formulas": [{"formula": "Ac2GeS5", "space_group": "P2_1/c", "share_of_atoms": 0.609, "formation_energy_eV_per_atom": -1.831, "structure_is_by_analogy": true}, {"formula": "AcCrS3", "space_group": "Pnma", "share_of_atoms": 0.217, "formation_energy_eV_per_atom": -1.839, "structure_is_by_analogy": true}, {"formula": "Ac2S3", "space_group": "Pnma", "share_of_atoms": 0.163, "formation_energy_eV_per_atom": -2.557, "structure_is_by_analogy": true}, {"formula": "Ge", "share_of_atoms": 0.011}], "energy_above_that_mixture_meV_per_atom": 7}, "structure": {"cell": {"a": 5.904, "b": 10.535, "c": 10.706, "alpha": 119.08, "beta": 90.53, "gamma": 90.08}, "sites": [["Cr", "1a", 0, 0, 0], ["Ac", "1a", 0.2585, 0.2358, 0.365], ["Ac", "1a", 0.2644, 0.6458, 0.8764], ["Ac", "1a", 0.2674, 0.1212, 0.7705], ["Ac", "1a", 0.7514, 0.3556, 0.1249], ["Ac", "1a", 0.7538, 0.8818, 0.2338], ["Ac", "1a", 0.7584, 0.763, 0.6371], ["Ge", "1a", 0.334, 0.6707, 0.3335], ["Ge", "1a", 0.8445, 0.3309, 0.6695], ["S", "1a", 0.2274, 0.2307, 0.0835], ["S", "1a", 0.2276, 0.9216, 0.1512], ["S", "1a", 0.2483, 0.8291, 0.7396], ["S", "1a", 0.4743, 0.5939, 0.1154], ["S", "1a", 0.4746, 0.3348, 0.6721], ["S", "1a", 0.4773, 0.8919, 0.4734], ["S", "1a", 0.4785, 0.5213, 0.4046], ["S", "1a", 0.7502, 0.1738, 0.2626], ["S", "1a", 0.7712, 0.0764, 0.8486], ["S", "1a", 0.7727, 0.77, 0.9215], ["S", "1a", 0.9648, 0.6661, 0.33], ["S", "1a", 0.9824, 0.1095, 0.5303], ["S", "1a", 0.9853, 0.4781, 0.595], ["S", "1a", 0.9864, 0.409, 0.8882]], "relaxed_in": "r²SCAN+rVV10", "before_relaxation": {"source": "a guess, made by putting other elements into another crystal's structure, and relaxing or resizing it with learned potentials", "space_group": "P3", "cell": {"a": 10.663, "c": 5.997}, "sites": [["Cr", "1a", 0, 0, 0], ["Ac", "3d", 0.1242, 0.3561, 0.7384], ["Ac", "3d", 0.3571, 0.2329, 0.2401], ["Ge", "1b", "1/3", "2/3", 0.1554], ["Ge", "1c", "2/3", "1/3", 0.6612], ["S", "1b", "1/3", "2/3", 0.5207], ["S", "1c", "2/3", "1/3", 0.0261], ["S", "3d", 0.0815, 0.2382, 0.2346], ["S", "3d", 0.1135, 0.5891, 0.014], ["S", "3d", 0.2381, 0.1551, 0.7668], ["S", "3d", 0.5231, 0.1138, 0.5191]]}}, "notes_on_the_results": {"notes": ["The crystal's relaxation began in space group P3 with 23 atoms in the primitive cell, and didn't keep that symmetry.", "Through its 6 S, Cr shares faces with 6 Ac, and corners with 6 Ac. Through its 8 S, each Ac shares faces with 1 Cr and 2 Ac, edges with 4 Ac and 1 Ge, and corners with 1 Cr, 6 Ac and 2 Ge. Through its 4 S, each Ge shares edges with 3 Ac, and corners with 6 Ac.", "The formation energy is relative to antiferromagnetic bcc Cr, fcc Ac, diamond Ge and orthorhombic S₈.", "No other structure of this formula was found to lie lower.", "The starting structure's symmetry leaves electrons in a partly filled degenerate level, so strains that split it were tried too, and led to this state."]}, "run_times": {"relaxation_and_ground_state": ["The learned potential PET-OMat, first guess at the structure, which DFT may not use (23 atoms): 17 s on 4 vCPUs (Intel Xeon).", "r²SCAN+rVV10 single point, 23 runs (spin-polarised): from 21 s (23 atoms, 24 k-points, light settings) to 25 min (46 atoms, 80 k-points) on 16 vCPUs, summing to 75 min.", "r²SCAN+rVV10 single point (46 atoms, 36 k-points, spin-polarised): 9.6 min on 32 vCPUs (Intel Xeon).", "r²SCAN+rVV10 relaxation, 4 runs (spin-polarised): from 5.6 min (23 atoms, 60 k-points, 7 steps) to 26 min (23 atoms, 45 k-points, 11 steps) on 16 vCPUs, summing to 73 min.", "r²SCAN+rVV10 relaxation (46 atoms, 3×3×3 k-mesh, spin-polarised, 7 steps): 46 min on 32 vCPUs (Intel Xeon).", "r²SCAN+rVV10 single point with band energies, 3 runs (46 atoms, spin-polarised): from 11 min (18 k-points, bands at 15 k-points) to 39 min (48 k-points, bands at 108 k-points) on 16 vCPUs (Intel Xeon), summing to 84 min.", "r²SCAN+rVV10+SOC single point with band energies (46 atoms, 18 k-points, bands at 15 k-points): 39 min on 32 vCPUs (Intel Xeon).", "Together these used 112 vCPU-hours."]}}